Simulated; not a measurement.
{"material": "amorphous Hf₄₀Y₂₈Ta₂₇La₅ oxide", "nominal_atomic_percent": {"Hf": 13.47, "La": 1.68, "O": 66.33, "Ta": 9.09, "Y": 9.43}, "how_its_cells_were_made": "The learned potential PET-MAD-S 1.6 cooled 6 melts of about 99 atoms (starting temperature 4200 to 4500 K) at 93 to 99 K/ps, with its pressure corrected to DFT's, to 45% of their starting temperature, and then to 300 K in a few ps. VASP, in r²SCAN+rVV10 without spin, then relaxed each glass's atoms and volume at 0 K. Springs kept the hot anions from pairing. So fast a quench leaves more disorder than a real glass has, and the composition may really crystallise or unmix.", "cell": "Number 2 of 6. One cell's values scatter about the glass's.", "atoms_in_the_cell": {"Hf": 14, "La": 1, "O": 67, "Ta": 9, "Y": 10}, "structure": {"method": "A learned potential's quench, last relaxed in r²SCAN+rVV10 by our DFT code.", "cubic_cell_side_angstrom": 10.939, "positions_angstrom": {"Hf": [[9.28, 9.76, 8.18], [10.16, 6.91, 9.56], [3.93, 9.26, 8.09], [2.18, 6.17, 10.63], [9.77, 3.68, 3.76], [9.69, 4.54, 0.74], [1.79, 0.75, 7.91], [6.55, 5.91, 1.67], [9.21, 5.72, 6.93], [6.97, 7.67, 9.17], [1.02, 8.77, 6.7], [4.78, 8.53, 0.68], [6.5, 10.25, 6.4], [5.24, 2.2, 7.24]], "La": [[8.14, 0.12, 3.56]], "O": [[4.98, 7.28, 2.19], [1.59, 4.17, 6.54], [7.53, 4.84, 5.9], [1.13, 6.91, 5.78], [3.93, 2.47, 3.23], [6.13, 1.23, 2.91], [7.38, 1.75, 0.0], [1.82, 2.25, 9.45], [2.26, 5.86, 1.68], [9.71, 2.52, 1.85], [9.38, 6.54, 0.51], [6.35, 1.31, 5.73], [6.73, 9.56, 4.52], [10.68, 4.9, 2.42], [7.57, 7.4, 2.62], [0.28, 5.14, 10.43], [2.07, 2.95, 1.36], [3.69, 4.48, 0.15], [4.89, 3.64, 5.64], [6.14, 6.39, 4.7], [8.68, 10.67, 6.41], [5.14, 0.1, 7.83], [9.66, 3.01, 10.25], [9.16, 3.81, 7.72], [2.73, 7.94, 3.76], [9.91, 5.25, 5.0], [8.37, 7.29, 5.92], [8.86, 8.54, 9.88], [3.28, 7.83, 10.51], [8.75, 10.56, 1.24], [0.3, 0.69, 0.54], [7.62, 4.6, 0.46], [2.55, 10.16, 6.81], [4.97, 8.88, 6.41], [3.21, 9.74, 1.47], [0.15, 1.76, 7.27], [3.22, 1.84, 6.91], [5.88, 6.73, 7.8], [7.32, 9.23, 7.95], [7.92, 4.78, 3.16], [8.5, 2.32, 4.53], [0.9, 9.58, 4.85], [2.22, 0.63, 2.81], [0.41, 10.12, 8.23], [5.2, 4.55, 2.4], [10.55, 0.22, 3.19], [5.42, 9.14, 9.67], [9.84, 7.41, 3.55], [2.92, 10.62, 9.38], [7.11, 1.78, 8.23], [0.57, 2.67, 3.94], [0.73, 8.84, 2.03], [4.68, 2.37, 9.34], [10.18, 8.01, 7.64], [4.0, 10.26, 3.84], [2.43, 7.8, 7.84], [4.06, 1.34, 0.62], [9.24, 0.41, 9.4], [5.88, 4.12, 7.9], [2.52, 4.72, 3.89], [2.5, 5.21, 8.87], [0.78, 7.75, 10.39], [8.32, 6.08, 8.8], [6.29, 7.07, 0.02], [3.82, 5.98, 6.2], [5.63, 10.33, 1.22], [0.05, 5.75, 7.95]], "Ta": [[0.57, 1.47, 2.32], [3.27, 2.71, 10.53], [3.28, 4.25, 2.26], [4.43, 0.51, 2.42], [8.25, 6.49, 4.25], [9.16, 1.17, 0.15], [1.96, 9.57, 3.31], [2.17, 5.87, 7.07], [5.7, 5.4, 6.45]], "Y": [[6.23, 3.13, 3.99], [0.29, 3.63, 8.57], [1.63, 9.69, 10.87], [8.79, 1.89, 6.74], [5.77, 0.49, 10.04], [0.96, 6.44, 3.57], [4.92, 8.17, 4.29], [9.42, 8.37, 1.59], [7.5, 3.64, 9.37], [2.56, 2.85, 5.1]]}}, "density": {"method": "The volume that VASP's r²SCAN+rVV10 gave after the learned potential's quench.", "known_error": "It was 4% from the measured density (root mean square) in 45 oxide glasses and dense films.", "g_per_cm3": 7.9}, "thermal_conductivity": {"method": "Calculated by the harmonic theory of Allen and Feldman, in r²SCAN+rVV10 without spin, by our plane-wave PAW DFT code. That relaxed the cell's atoms again at its volume, to 0.003 eV/Å, and found its force constants by perturbation theory, at 500 eV and Γ. They were interpolated to 4×4×4 wavevectors, with the long-ranged forces of the Born charges. A mode's diffusivity sums its couplings to the others by the heat flux, and we gave that sum's delta function a Gaussian's standard deviation of 1.1 meV, which is four spacings of the lower half of the modes. The modes have Bose–Einstein statistics, and the structure is frozen at every temperature. Anharmonicity, the long free paths of sound waves, any electrons' heat and a film's interfaces are left out.", "known_error": "It usually reads low, and it failed its check on films. For about 55 bulk oxide glasses at room temperature, it gave a median 0.8 of the measured value, and 0.65 to 1.1 for eight in ten. About a quarter of those were measured as diffusivities, which we multiplied by our own heat capacities. For 19 oxide and nitride films the median was 0.8 too, but that range was 0.5 to 1.6, and it predicted the changes between one laboratory's films no better than assuming none. In–Zn and In–Ga–Zn oxides read 0.45 to 0.75, and no oxide of Hf or Zr could be checked. Other temperatures are nearly unchecked, and the cold values can be much lower still, as Si₃N₄'s was at 100 K.", "at_300_k_w_per_m_k": 0.801, "along_x_y_and_z_at_300_k_w_per_m_k": [0.753, 0.807, 0.844], "by_temperature_w_per_m_k": {"100 K": 0.407, "150 K": 0.556, "200 K": 0.666, "250 K": 0.745, "300 K": 0.801, "400 K": 0.871, "500 K": 0.909, "600 K": 0.932}}, "dielectric_response": {"method": "Perturbation theory in r²SCAN+rVV10 by our DFT code, on a shifted 2×2×2 mesh, with the ions' part from the harmonic modes at Γ. One soft mode can dominate that part in a cell.", "known_error": "These weren't themselves checked against measurements. In 356 oxide cells both constants were a median 2% above those of a method in VASP, whose static constant erred by about 25% against measured oxides. That one was 1.6 to 1.8 times too high for five of nine films with much La or Zr, and only 0.4 to 0.6 of the four highest measured constants, those of Nb₂O₅, SrTa₂O₆, LaLuO₃ and a bismuth borate.", "electronic_dielectric_constant": 4.26, "static_dielectric_constant": 19.9, "mean_born_charges_e": {"Hf": 4.91, "La": 4.5, "O": -2.46, "Ta": 5.74, "Y": 3.99}}, "run_times": ["r²SCAN+rVV10 relaxation, perturbation theory with a field and Allen–Feldman sums in our DFT code (101 atoms): 735 s on 16 vCPUs (AMD EPYC)."]}